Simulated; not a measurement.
{"formula": "C8H6Br2CdN4", "space_group": "Cmcm", "property": "Bader charges", "method": {"name": "r²SCAN+rVV10, with Bader's analysis of the density", "program": "our DFT code", "known_error": "In our tests on over 100 crystals, our DFT code's and VASP's mean charges of an element differed by 0.01 e in the median, and by about 0.3 e at most, in perchlorates, where our DFT code's match a calculation with all the electrons."}, "notes": ["Sites are numbered by element in the order of the structure's list, and are given only where an element's atoms differ by 0.05 e or more.", "A Bader charge is not an oxidation state: in a salt it's usually smaller, and in an alloy it also counts how the atoms share the space.", "Our own script averages the atoms' charges, and gives any maximum of the density on a bond between two like atoms of a non-metal or metalloid to those atoms.", "The remaining notes are on the crystal's structure and ground state.", "The gap in r²SCAN+rVV10 is typically 20 to 30% too narrow, by our tests."], "structure": {"cell": {"a": 11.702, "b": 11.861, "c": 7.804}, "sites": [["Cd", "4c", 0, 0.0101, 0.25], ["C", "8g", 0.0629, 0.4904, 0.25], ["C", "8g", 0.1264, 0.3916, 0.25], ["C", "8g", 0.1266, 0.5909, 0.25], ["C", "8g", 0.2446, 0.4008, 0.25], ["N", "8g", 0.2017, 0.9996, 0.25], ["N", "8g", 0.2398, 0.5955, 0.25], ["H", "8g", 0.0855, 0.6727, 0.25], ["H", "8g", 0.0886, 0.3084, 0.25], ["H", "8g", 0.2014, 0.8269, 0.25], ["Br", "8f", 0, 0.1651, 0.5079]], "relaxed_in": "r²SCAN+rVV10", "starting_structure": "a measured one from the Crystallography Open Database"}, "values": {"mean_charges_e": {"Cd": 1.16, "C": 0.27, "N": -0.71, "H": 0.12, "Br": -0.62}, "charges_of_unlike_sites_e": {"C1": -0.01, "C2": -0.01, "C3": 0.56, "C4": 0.56, "N1": -0.75, "N2": -0.67}, "mean_basin_volumes_Å3": {"Cd": 16.1, "C": 11.0, "N": 14.7, "H": 5.2, "Br": 36.1}}, "ground_state": {"method": "r²SCAN+rVV10", "program": "our DFT code", "energy_above_hull_meV_per_atom": 310, "magnetic_order": "none"}, "run_times": {"this_property": ["Our DFT code, r²SCAN+rVV10 single point with Bader charges (42 atoms, 96 k-points): 22 s on 16 vCPUs (AMD EPYC)."]}}